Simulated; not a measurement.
{"formula": "Rb2Zn5Sb4", "space_group": "Cmcm", "property": "Mössbauer parameters", "of": {"nucleus": "121Sb"}, "method": {"name": "r²SCAN+rVV10", "program": "dft", "known_error": "In our tests its isomer shifts missed 16 measured ones by 0.5 mm/s on average, and its quadrupole couplings missed 83 measured ones of various elements, three of them Sb's, by 10% in the median."}, "notes": ["The parameters are for atoms at rest. Velocities are for the γ ray of 37.13 keV. The coupling is eQVzz, for the ground level's tabulated quadrupole moment Q of −543 mb (Stone, IAEA, INDC(NDS)-0833, 2021). A site's number counts its element's sites in the structure's order.", "The isomer shift is against InSb, from the density at the nucleus by a straight line that is fitted to the measured shifts of 16 sites. In our tests that line put InSb itself at +0.47 mm/s, and not at zero. How well it ranks similar crystals hasn't been tested.", "Spin–orbit coupling is left out, which can move the gradients at and beside Sb. In our tests it moved some heavy elements' by next to nothing, and Bi's in Bi₂Se₃ by over half."], "caution": "The crystal's structure or ground state is in some doubt; see the notes after the results.", "values": {"sites": {"Sb1": {"isomer_shift_mm_per_s": 0.8, "quadrupole_coupling_mm_per_s": 4.01, "Vzz_1e21_V_per_m2": -9.15, "asymmetry": 0.27, "Vzz_axis": "along a"}, "Sb2": {"isomer_shift_mm_per_s": 0.95, "quadrupole_coupling_mm_per_s": -3.44, "Vzz_1e21_V_per_m2": 7.84, "asymmetry": 0.71, "Vzz_axis": "at 25° to its shortest bond (to Zn)"}}, "mean_isomer_shift_mm_per_s": 0.88}, "structure": {"cell": {"a": 12.339, "b": 7.53, "c": 12.392}, "sites": [["Rb", "8e", 0.2247, 0, 0], ["Zn", "4c", 0, 0.0064, 0.25], ["Zn", "8f", 0, 0.3426, 0.6102], ["Zn", "8g", 0.1403, 0.3953, 0.25], ["Sb", "8f", 0, 0.2751, 0.0986], ["Sb", "8g", 0.1597, 0.761, 0.25]], "relaxed_in": "r²SCAN+rVV10", "starting_structure": "a measured one from the Crystallography Open Database"}, "ground_state": {"method": "r²SCAN+rVV10", "program": "dft", "energy_above_hull_meV_per_atom": 0, "magnetic_order": "none"}, "notes_on_the_results": {"notes": ["By Löwdin's projections, Sb1's valence shell holds 1.80 s and 4.58 p electrons, of which the p orbital along the axis of Vzz holds 1.59 electrons, and the two across it 1.49 each on average; Sb2's valence shell holds 1.79 s and 4.59 p electrons, of which the p orbital along the axis of Vzz holds 1.49 electrons, and the two across it 1.55 each on average. These counts move charge from anions to cations, so they compare only between sites with like neighbours, and to about 0.03 electron. In our tests an imbalance of under 0.2 electron followed the gradient poorly. In a few test crystals an s electron was worth about −19 mm/s of shift, and a p electron +1.", "The remaining notes are on the crystal's structure and ground state.", "The ground state's bands, in r²SCAN+rVV10, touch or overlap only slightly, and that functional can close a real gap."]}, "run_times": {"this_property": ["r²SCAN+rVV10 single point with electric field gradients, 2 runs (22 atoms): 25 s (180 k-points) and 38 s (400 k-points) on 16 vCPUs (AMD EPYC).", "r²SCAN+rVV10 single point (22 atoms, 180 k-points): 37 s on 16 vCPUs (AMD EPYC).", "Together these used 27 vCPU-minutes."]}}